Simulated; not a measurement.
{"material": "amorphous Zn₀.₉Ti₀.₁O₁.₁ on monolayer MoS₂", "family": "amorphous insulators on monolayer channels", "design": {"channel": "MoS2", "host": "Zn", "guest": "Ti", "share": 0.1, "nitrogen": 0}, "what": "one periodic stack of amorphous Zn₀.₉Ti₀.₁O₁.₁ and monolayer MoS₂, with two interfaces", "formula": "Mo12Ti7Zn63H8O81S24", "method": "A stack is periodic, with one perfect trigonal prismatic sheet of 12 formula units between the two faces of a film of the insulator. The film was melted and quenched alone by the learned potential PET-MAD, with every mass set to 25 u, and four hydrogens on each face, which extra anions balance (two H₂O in an oxide). Restraints kept it within 21 Å, the anions apart, and each hydrogen on an anion near its face. That potential, with D3's dispersion, laid the sheet on the film and set the stack's height. Then r²SCAN+rVV10 relaxed its atoms for up to about eight steps at Γ, and r²SCAN at one other k-point lined up the sheet and the film's middle by the potentials at their atoms. The insulator's edges are medians over 6 cells of the glass alone, which PET-MAD quenched and r²SCAN relaxed. They are from PBE0 with 1/ε∞ of exact exchange, in one snapshot of PET-MAD's zero-point and 300 K vibrations. The sheet is cut from the 2H crystal, as r²SCAN+rVV10 relaxes that. Its edges are the free sheet's in HSE06, each moved as spin–orbit coupling moves r²SCAN's. The code is our DFT code, but for the crystal, the spin–orbit shifts and the glass's ε∞, which are VASP's.", "check_against_measurements": {"summary": "This method failed its check, against 20 barriers for holes by photoemission on MoS₂ and WS₂ of one or more layers. A change of insulator was 1.31 eV off (root mean square), where 0.5 was allowed and predicting no change gives 1.28. The values were 1.0 eV off, and the worst, one each of TiO₂ and ZnO, 2.5 eV. Three changes of channel on silica were 0.95 eV off, against 0.57. Six conduction edges by internal photoemission were from 0.4 eV too low to 1.4 eV too high. These figures are from before hydrogen was tethered to the anions in the melt. The channel's gap, which the barrier for electrons subtracts, is unchecked, as are the density, the permittivity and the bonds.", "properties": {}}, "caveats": ["The barriers rest on the dipoles of the film's faces, which the potential and the assumed amount of hydrogen set, and the standard errors leave that out. The potential feels no long-range field, and nothing keeps a film unpolarised. So a stack's barriers are for the film's middle, between faces whose own can differ by 2 eV. An insulator that is grown on a sheet may meet it quite differently, and its screening of the sheet's gap isn't included.", "A stack has a gap if r²SCAN gives it over 0.3 eV at its one k-point. The others are averaged in, and the mean is unsound if they are the majority.", "By our own rule, a cell is partly crystallised if its cations' strongest Bragg peak is over half a perfect crystal's. Glassy ones have 0.15 to 0.4 of it, and some lie between.", "The hybrid's gaps of these glasses can miss those of real films by about 2 eV either way. Silica's is 9.9 eV against a measured 8.9 (Afanas'ev and Stesmans, 2000).", "The quick quench leaves defects in some films, such as molecules of water, or silicon with under four anions."], "against_photoemission": "This very pair wasn't compared. In the check's ZnO on multilayer MoS₂, the barrier for holes is 2.50 eV below one group's measured value. This design may miss by another amount.", "this_stack": {"electron_barrier_ev": 0.382, "hole_barrier_ev": 0.908, "r2scan_gap_at_one_k_point_ev": 1.675}, "mean_of_all_stacks": {"electron_barrier_ev": 0.715, "hole_barrier_ev": 0.578, "percent_with_a_gap": 100.0}, "partly_crystallised": false, "strongest_bragg_peak_of_the_cations": 0.207, "closest_pair_across_without_hydrogen": {"atoms": "S–Zn", "angstrom": 2.43}, "hydrogens_on_no_anion": 0, "oxygens_with_two_or_more_hydrogens": 0, "quench_ps": 16.5, "structure_from_learned_potential": {"lattice_angstrom": [[11.0, 0.0, 0.0], [-5.5, 9.526, 0.0], [0.0, 0.0, 26.572]], "sites_fractional": [["Mo", 0.135, 0.6767, 0.0597], ["S", 0.8025, 0.3418, 0.0021], ["S", 0.8007, 0.3428, 0.1193], ["Mo", 0.3021, 0.0102, 0.0595], ["S", 0.9682, 0.6758, 0.0013], ["S", 0.9683, 0.6751, 0.1186], ["Mo", 0.1354, 0.1739, 0.0611], ["S", 0.8035, 0.8438, 0.0016], ["S", 0.8012, 0.8399, 0.119], ["Mo", 0.3034, 0.5108, 0.0605], ["S", 0.9661, 0.175, 0.0046], ["S", 0.9705, 0.1764, 0.1191], ["Mo", 0.4703, 0.8427, 0.0598], ["S", 0.1344, 0.5083, 0.0021], ["S", 0.1361, 0.5112, 0.1186], ["Mo", 0.4709, 0.3424, 0.0593], ["S", 0.1342, 0.0085, 0.0018], ["S", 0.1351, 0.0068, 0.1193], ["Mo", 0.637, 0.6748, 0.0592], ["S", 0.2997, 0.3425, 0.0024], ["S", 0.3049, 0.3436, 0.1185], ["Mo", 0.8003, 0.0069, 0.0613], ["S", 0.4692, 0.6757, 0.0012], ["S", 0.4732, 0.6764, 0.1177], ["Mo", 0.6354, 0.1751, 0.0604], ["S", 0.3029, 0.8431, 0.0011], ["S", 0.3032, 0.8455, 0.1172], ["Mo", 0.8016, 0.5084, 0.06], ["S", 0.4701, 0.1754, 0.0011], ["S", 0.4687, 0.1762, 0.1183], ["Mo", 0.9685, 0.8417, 0.0603], ["S", 0.6368, 0.5087, 0.0006], ["S", 0.6353, 0.5086, 0.1183], ["Mo", 0.9677, 0.3433, 0.0613], ["S", 0.637, 0.0094, 0.0018], ["S", 0.6338, 0.0082, 0.1194], ["Zn", 0.8395, 0.9607, 0.6467], ["O", 0.9418, 0.9137, 0.8359], ["O", 0.9657, 0.7343, 0.3453], ["O", 0.0517, 0.4659, 0.6521], ["O", 0.0194, 0.7851, 0.4597], ["O", 0.8894, 0.0273, 0.5745], ["Zn", 0.0601, 0.6871, 0.5136], ["Zn", 0.942, 0.105, 0.8433], ["Zn", 0.5351, 0.1765, 0.7042], ["Zn", 0.8544, 0.2927, 0.3609], ["O", 0.5278, 0.1225, 0.8663], ["Ti", 0.5106, 0.4713, 0.3059], ["O", 0.3956, 0.3345, 0.8847], ["O", 0.7593, 0.5714, 0.4274], ["Zn", 0.5678, 0.0867, 0.3674], ["Zn", 0.7127, 0.5984, 0.6724], ["O", 0.699, 0.6288, 0.8208], ["Zn", 0.2958, 0.2091, 0.83], ["O", 0.9908, 0.4947, 0.3577], ["Zn", 0.156, 0.2579, 0.6409], ["Zn", 0.7571, 0.4058, 0.5812], ["O", 0.5451, 0.5857, 0.7035], ["Zn", 0.3936, 0.9633, 0.824], ["O", 0.7706, 0.9822, 0.8833], ["O", 0.4322, 0.0198, 0.2411], ["Zn", 0.5767, 0.2465, 0.8081], ["O", 0.5919, 0.946, 0.5482], ["O", 0.132, 0.7747, 0.246], ["O", 0.6657, 0.3084, 0.5163], ["O", 0.341, 0.3026, 0.3136], ["Zn", 0.688, 0.0602, 0.266], ["O", 0.0708, 0.1741, 0.9008], ["Zn", 0.8212, 0.3544, 0.4665], ["O", 0.3067, 0.6519, 0.3045], ["O", 0.539, 0.5961, 0.2571], ["O", 0.6227, 0.8619, 0.7835], ["O", 0.9065, 0.8944, 0.2578], ["Zn", 0.7579, 0.6634, 0.3643], ["O", 0.7654, 0.8336, 0.3464], ["O", 0.1391, 0.215, 0.7991], ["O", 0.1882, 0.3956, 0.3946], ["O", 0.8805, 0.1452, 0.3951], ["O", 0.252, 0.3706, 0.7], ["O", 0.5347, 0.32, 0.2529], ["O", 0.0851, 0.8829, 0.5616], ["Zn", 0.6102, 0.0445, 0.6286], ["O", 0.9261, 0.5852, 0.5705], ["Zn", 0.9897, 0.6165, 0.2982], ["Ti", 0.2523, 0.9764, 0.6014], ["Zn", 0.5024, 0.3002, 0.4919], ["Zn", 0.9299, 0.1205, 0.4637], ["Zn", 0.1354, 0.4719, 0.4496], ["Zn", 0.7236, 0.3654, 0.2735], ["Zn", 0.7027, 0.8147, 0.8402], ["Zn", 0.1918, 0.5161, 0.7029], ["Zn", 0.9696, 0.9109, 0.3285], ["O", 0.004, 0.5248, 0.4646], ["O", 0.9103, 0.4698, 0.2494], ["O", 0.4594, 0.297, 0.6871], ["Zn", 0.1406, 0.6663, 0.7919], ["O", 0.5727, 0.8678, 0.2754], ["O", 0.2173, 0.4843, 0.8755], ["Zn", 0.2424, 0.3457, 0.9124], ["O", 0.7021, 0.2004, 0.3109], ["O", 0.43, 0.0237, 0.6522], ["Ti", 0.3933, 0.1574, 0.2745], ["Zn", 0.3507, 0.565, 0.2389], ["O", 0.7349, 0.2219, 0.71], ["Zn", 0.311, 0.1793, 0.3762], ["O", 0.8731, 0.1562, 0.7828], ["O", 0.7652, 0.2293, 0.6011], ["O", 0.1077, 0.0551, 0.3768], ["Zn", 0.6623, 0.1352, 0.5296], ["O", 0.1861, 0.3976, 0.2173], ["Zn", 0.0756, 0.9705, 0.4437], ["Zn", 0.7301, 0.8912, 0.5317], ["O", 0.5246, 0.6742, 0.8788], ["Zn", 0.1627, 0.3937, 0.8059], ["Zn", 0.7068, 0.8021, 0.2703], ["Zn", 0.4994, 0.711, 0.7457], ["O", 0.1087, 0.1288, 0.4868], ["Zn", 0.1571, 0.4856, 0.3343], ["O", 0.9687, 0.1543, 0.6718], ["O", 0.3745, 0.5407, 0.7886], ["O", 0.218, 0.6842, 0.5513], ["O", 0.546, 0.9107, 0.3874], ["Ti", 0.4213, 0.4073, 0.7283], ["O", 0.1404, 0.3319, 0.5744], ["O", 0.5094, 0.0699, 0.7661], ["O", 0.4347, 0.3154, 0.4265], ["O", 0.4672, 0.3393, 0.7859], ["Zn", 0.731, 0.9413, 0.3977], ["Zn", 0.0135, 0.1302, 0.7409], ["Zn", 0.9701, 0.6274, 0.4065], ["Zn", 0.2663, 0.5356, 0.5579], ["O", 0.835, 0.1682, 0.2196], ["Zn", 0.381, 0.4687, 0.4188], ["O", 0.0763, 0.4792, 0.767], ["Zn", 0.9963, 0.3555, 0.2396], ["O", 0.3555, 0.7062, 0.6984], ["O", 0.4066, 0.0994, 0.3386], ["Zn", 0.5653, 0.5589, 0.565], ["Zn", 0.5275, 0.4949, 0.8508], ["O", 0.3723, 0.0099, 0.5514], ["Zn", 0.3591, 0.8186, 0.2603], ["Zn", 0.4409, 0.3046, 0.6149], ["O", 0.6415, 0.4716, 0.6141], ["Zn", 0.5008, 0.7315, 0.6478], ["Zn", 0.8895, 0.7399, 0.5825], ["O", 0.8559, 0.7912, 0.648], ["O", 0.2996, 0.492, 0.4848], ["O", 0.1586, 0.8124, 0.6456], ["Zn", 0.4842, 0.7537, 0.3426], ["O", 0.3153, 0.7652, 0.8312], ["O", 0.4267, 0.3583, 0.545], ["Zn", 0.0077, 0.8014, 0.6931], ["Zn", 0.9358, 0.2285, 0.5689], ["O", 0.7347, 0.7139, 0.5377], ["Ti", 0.085, 0.8976, 0.7926], ["Zn", 0.2455, 0.3086, 0.5156], ["Zn", 0.1788, 0.254, 0.2599], ["Zn", 0.873, 0.3295, 0.767], ["Zn", 0.8133, 0.7287, 0.471], ["Zn", 0.0723, 0.9114, 0.2328], ["O", 0.241, 0.014, 0.8264], ["O", 0.2353, 0.1368, 0.6122], ["Zn", 0.8895, 0.2872, 0.6645], ["O", 0.8106, 0.9094, 0.4614], ["Zn", 0.0846, 0.6251, 0.6152], ["Zn", 0.6298, 0.3884, 0.3977], ["Ti", 0.8187, 0.5827, 0.7918], ["Zn", 0.6775, 0.0397, 0.7544], ["O", 0.6495, 0.9165, 0.6638], ["O", 0.8472, 0.6182, 0.7245], ["Zn", 0.0623, 0.2057, 0.3659], ["O", 0.6929, 0.2597, 0.4102], ["O", 0.6724, 0.4755, 0.3291], ["O", 0.7679, 0.3994, 0.8036], ["Zn", 0.3959, 0.8441, 0.5458], ["O", 0.0312, 0.96, 0.7383], ["O", 0.1715, 0.822, 0.7473], ["O", 0.3471, 0.7134, 0.2002], ["O", 0.8607, 0.2191, 0.5019], ["Ti", 0.3681, 0.6351, 0.8473], ["O", 0.4965, 0.5741, 0.3612], ["O", 0.9919, 0.7026, 0.8187], ["Zn", 0.316, 0.8611, 0.6977], ["Zn", 0.0642, 0.0445, 0.555], ["O", 0.2178, 0.1013, 0.2463], ["O", 0.4474, 0.6284, 0.5888], ["O", 0.0524, 0.2894, 0.3036], ["H", 0.2559, 0.6642, 0.1847], ["H", 0.1018, 0.7102, 0.2179], ["H", 0.4347, 0.0238, 0.2047], ["H", 0.8651, 0.1119, 0.2017], ["H", 0.0113, 0.137, 0.9299], ["H", 0.9579, 0.8969, 0.8703], ["H", 0.4908, 0.1476, 0.8948], ["H", 0.7011, 0.0109, 0.885]]}, "structure_after_r2scan": {"lattice_angstrom": [[11.0, 0.0, 0.0], [-5.5, 9.526, 0.0], [0.0, 0.0, 26.572]], "sites_fractional": [["Mo", 0.116, 0.6788, 0.0607], ["S", 0.7831, 0.344, 0.002], ["S", 0.7813, 0.3446, 0.12], ["Mo", 0.2824, 0.0119, 0.06], ["S", 0.949, 0.6782, 0.0018], ["S", 0.9476, 0.6771, 0.119], ["Mo", 0.1158, 0.1778, 0.0609], ["S", 0.7829, 0.8458, 0.0015], ["S", 0.7812, 0.8428, 0.1197], ["Mo", 0.2826, 0.513, 0.0613], ["S", 0.9466, 0.178, 0.0038], ["S", 0.9511, 0.1784, 0.1194], ["Mo", 0.4495, 0.845, 0.0606], ["S", 0.1153, 0.5117, 0.0023], ["S", 0.1164, 0.5131, 0.1201], ["Mo", 0.4504, 0.3454, 0.0596], ["S", 0.115, 0.0113, 0.0017], ["S", 0.1153, 0.0099, 0.1199], ["Mo", 0.6163, 0.6774, 0.0597], ["S", 0.2811, 0.3466, 0.0025], ["S", 0.2847, 0.3455, 0.119], ["Mo", 0.7815, 0.0104, 0.0614], ["S", 0.4485, 0.6781, 0.0016], ["S", 0.4525, 0.6787, 0.1188], ["Mo", 0.6162, 0.1776, 0.0608], ["S", 0.2828, 0.8449, 0.0015], ["S", 0.2835, 0.8473, 0.1187], ["Mo", 0.7817, 0.5104, 0.0603], ["S", 0.4503, 0.1778, 0.0013], ["S", 0.449, 0.1789, 0.1189], ["Mo", 0.9485, 0.8447, 0.0606], ["S", 0.6169, 0.5115, 0.0006], ["S", 0.6152, 0.5108, 0.119], ["Mo", 0.9493, 0.3459, 0.0616], ["S", 0.6165, 0.0111, 0.002], ["S", 0.6149, 0.0108, 0.1201], ["Zn", 0.8487, 0.963, 0.6448], ["O", 0.9505, 0.918, 0.8358], ["O", 0.9654, 0.7317, 0.3413], ["O", 0.0615, 0.4707, 0.6518], ["O", 0.0252, 0.7805, 0.4575], ["O", 0.8978, 0.0267, 0.5725], ["Zn", 0.0692, 0.6858, 0.5114], ["Zn", 0.9524, 0.1106, 0.8428], ["Zn", 0.5315, 0.1784, 0.7104], ["Zn", 0.8576, 0.2917, 0.3602], ["O", 0.5323, 0.1316, 0.8713], ["Ti", 0.5073, 0.4626, 0.3041], ["O", 0.403, 0.3384, 0.8863], ["O", 0.7625, 0.5645, 0.425], ["Zn", 0.5704, 0.0816, 0.368], ["Zn", 0.7222, 0.6011, 0.6723], ["O", 0.7085, 0.632, 0.8213], ["Zn", 0.3045, 0.2141, 0.8303], ["O", 0.9908, 0.4941, 0.354], ["Zn", 0.1674, 0.2589, 0.6408], ["Zn", 0.7667, 0.407, 0.5802], ["O", 0.5555, 0.5872, 0.7044], ["Zn", 0.4022, 0.9703, 0.8275], ["O", 0.7809, 0.9873, 0.8834], ["O", 0.409, 0.0035, 0.2429], ["Zn", 0.5883, 0.2564, 0.8134], ["O", 0.5985, 0.9373, 0.5318], ["O", 0.0847, 0.7463, 0.2331], ["O", 0.6727, 0.3048, 0.5166], ["O", 0.3376, 0.2952, 0.3144], ["Zn", 0.7037, 0.0593, 0.2682], ["O", 0.0746, 0.1803, 0.9021], ["Zn", 0.8257, 0.3536, 0.4658], ["O", 0.3146, 0.6502, 0.3054], ["O", 0.5319, 0.589, 0.2557], ["O", 0.6299, 0.8632, 0.7846], ["O", 0.9017, 0.9028, 0.2552], ["Zn", 0.7602, 0.6577, 0.3628], ["O", 0.7607, 0.8242, 0.3444], ["O", 0.1478, 0.2204, 0.7997], ["O", 0.1901, 0.394, 0.3946], ["O", 0.8833, 0.1437, 0.3944], ["O", 0.2596, 0.3736, 0.7004], ["O", 0.526, 0.3094, 0.2528], ["O", 0.0973, 0.8856, 0.5609], ["Zn", 0.632, 0.0715, 0.6422], ["O", 0.935, 0.5867, 0.5689], ["Zn", 0.9815, 0.6082, 0.2939], ["Ti", 0.2627, 0.9784, 0.602], ["Zn", 0.509, 0.2942, 0.4919], ["Zn", 0.9388, 0.1259, 0.463], ["Zn", 0.1398, 0.4671, 0.4516], ["Zn", 0.7152, 0.3539, 0.2722], ["Zn", 0.7141, 0.8177, 0.8406], ["Zn", 0.2028, 0.5207, 0.7022], ["Zn", 0.9676, 0.9085, 0.3259], ["O", 0.0094, 0.5232, 0.4623], ["O", 0.8997, 0.4554, 0.246], ["O", 0.4656, 0.3007, 0.6885], ["Zn", 0.1511, 0.6707, 0.7925], ["O", 0.5809, 0.8672, 0.2739], ["O", 0.2271, 0.4907, 0.8751], ["Zn", 0.2489, 0.3505, 0.9122], ["O", 0.7026, 0.195, 0.3107], ["O", 0.4378, 0.0303, 0.6561], ["Ti", 0.3839, 0.1491, 0.2768], ["Zn", 0.3411, 0.5609, 0.2376], ["O", 0.7369, 0.2155, 0.707], ["Zn", 0.3079, 0.1703, 0.3785], ["O", 0.8827, 0.1614, 0.7823], ["O", 0.7763, 0.2311, 0.6006], ["O", 0.1049, 0.0501, 0.3751], ["Zn", 0.6715, 0.1313, 0.5311], ["O", 0.1831, 0.3891, 0.2165], ["Zn", 0.0566, 0.9617, 0.4423], ["Zn", 0.7419, 0.8896, 0.5281], ["O", 0.5338, 0.677, 0.8795], ["Zn", 0.1728, 0.4003, 0.8054], ["Zn", 0.7038, 0.7887, 0.268], ["Zn", 0.5117, 0.7158, 0.7441], ["O", 0.1168, 0.1305, 0.4855], ["Zn", 0.1604, 0.4866, 0.3348], ["O", 0.9786, 0.1565, 0.6712], ["O", 0.3849, 0.5461, 0.789], ["O", 0.2276, 0.6856, 0.5503], ["O", 0.553, 0.906, 0.3861], ["Ti", 0.4292, 0.4126, 0.7294], ["O", 0.1505, 0.3325, 0.5744], ["O", 0.5254, 0.0812, 0.7716], ["O", 0.4368, 0.3086, 0.4271], ["O", 0.477, 0.3448, 0.7877], ["Zn", 0.7395, 0.9394, 0.3971], ["Zn", 0.0244, 0.1348, 0.7405], ["Zn", 0.978, 0.6275, 0.4035], ["Zn", 0.2744, 0.5359, 0.5574], ["O", 0.8489, 0.1517, 0.2201], ["Zn", 0.3826, 0.4616, 0.4187], ["O", 0.0857, 0.4845, 0.7661], ["Zn", 0.9945, 0.3495, 0.2391], ["O", 0.3669, 0.7099, 0.6972], ["O", 0.4083, 0.0963, 0.3402], ["Zn", 0.575, 0.5574, 0.5651], ["Zn", 0.5337, 0.4988, 0.8505], ["O", 0.3881, 0.0116, 0.5542], ["Zn", 0.3863, 0.8217, 0.2624], ["Zn", 0.4519, 0.3039, 0.6155], ["O", 0.6513, 0.4711, 0.6148], ["Zn", 0.5094, 0.74, 0.6443], ["Zn", 0.9014, 0.7427, 0.582], ["O", 0.8653, 0.7933, 0.6473], ["O", 0.3068, 0.4893, 0.4846], ["O", 0.1666, 0.8139, 0.6455], ["Zn", 0.4945, 0.7454, 0.3436], ["O", 0.3246, 0.772, 0.8326], ["O", 0.4369, 0.3567, 0.5452], ["Zn", 0.0167, 0.8054, 0.6929], ["Zn", 0.9463, 0.2295, 0.5684], ["O", 0.7439, 0.7124, 0.5367], ["Ti", 0.0948, 0.9016, 0.7924], ["Zn", 0.2555, 0.3069, 0.516], ["Zn", 0.1754, 0.2483, 0.2609], ["Zn", 0.883, 0.3335, 0.7658], ["Zn", 0.8182, 0.7155, 0.471], ["Zn", 0.0621, 0.9064, 0.229], ["O", 0.2492, 0.0187, 0.8273], ["O", 0.2459, 0.1385, 0.6127], ["Zn", 0.9027, 0.2923, 0.6644], ["O", 0.8356, 0.91, 0.4574], ["Zn", 0.0939, 0.6286, 0.6136], ["Zn", 0.6295, 0.3818, 0.3958], ["Ti", 0.8286, 0.5871, 0.7921], ["Zn", 0.6859, 0.044, 0.7585], ["O", 0.6588, 0.9195, 0.6611], ["O", 0.8574, 0.6236, 0.7251], ["Zn", 0.0662, 0.2048, 0.3654], ["O", 0.6959, 0.2561, 0.4097], ["O", 0.6706, 0.4692, 0.327], ["O", 0.7793, 0.4031, 0.8028], ["Zn", 0.4071, 0.8449, 0.5426], ["O", 0.0401, 0.9636, 0.7384], ["O", 0.1826, 0.8273, 0.7479], ["O", 0.3188, 0.706, 0.2023], ["O", 0.8741, 0.2255, 0.5017], ["Ti", 0.3791, 0.6422, 0.8474], ["O", 0.4973, 0.5641, 0.3606], ["O", 0.0019, 0.7064, 0.8189], ["Zn", 0.3229, 0.8613, 0.6973], ["Zn", 0.0731, 0.0443, 0.5532], ["O", 0.207, 0.0914, 0.2488], ["O", 0.4548, 0.6245, 0.5889], ["O", 0.0531, 0.2904, 0.3038], ["H", 0.22, 0.677, 0.2026], ["H", 0.0215, 0.6768, 0.209], ["H", 0.3919, 0.9958, 0.207], ["H", 0.8899, 0.0922, 0.2162], ["H", 0.0094, 0.149, 0.9298], ["H", 0.9683, 0.9037, 0.8704], ["H", 0.4891, 0.1573, 0.8978], ["H", 0.7106, 0.0149, 0.886]]}, "definitions": "The barrier for holes is the channel's valence edge less the insulator's, and that for electrons is the insulator's conduction edge less the channel's. By our own rule, the glass's valence edge passes over one filled level for every 20 anions, which in oxides usually puts it 0.2 to 0.7 eV under the highest, and with nitrogen can put it further. Its conduction edge passes over up to as many empty levels that are spread over fewer than ten atoms.", "run_times": ["r²SCAN and HSE06 on the channel in our DFT code, 2 runs (3 to 12 atoms): 8 to 30 s each on 16 vCPUs (AMD EPYC, Intel Xeon).", "melt, quench and vibrations of the glass with PET-MAD, 6 runs (134 atoms): 3,195 to 3,720 s each on 4 vCPUs (AMD EPYC).", "r²SCAN relaxation of the glass in our DFT code, 6 runs (134 atoms): 201 to 1,244 s each on 16 vCPUs (AMD EPYC).", "levels of the glass in our DFT code, once with HSE06 and twice with dielectric-dependent PBE0, 6 runs (134 atoms): 561 to 861 s each on 16 vCPUs (AMD EPYC).", "melt and quench of the film with PET-MAD, 16 runs (159 atoms): 2,853 to 3,255 s each on 4 vCPUs (AMD EPYC).", "relaxation of the sheet on the film with PET-MAD and D3, 16 runs (195 atoms): 641 to 997 s each on 4 vCPUs (AMD EPYC).", "r²SCAN+rVV10 relaxation of the stack in our DFT code, 16 runs (195 atoms): 71 to 270 s each on 16 vCPUs (AMD EPYC, Intel Xeon)."]}